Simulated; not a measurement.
{"formula": "CsAgZnCl5", "space_group": "C2/c", "property": "orbital make-up of the electronic states", "method": {"name": "r²SCAN+rVV10, with Löwdin's projections of the states", "program": "our DFT code", "known_error": "In our tests on 61 crystals, our DFT code and VASP agreed within 0.05 eV on a centre and 1 point on a share nine times in ten, but another choice of orbitals often changes a share by 10 to 60% of itself, and typically moves a centre by 0.1 eV, or by 0.3 for an early metal's d and 0.7 for a metal's p."}, "notes": ["Our DFT code projects the states on free atoms' orbitals, made orthogonal by Löwdin's method, and our own script averages over energy, so counts and shares are approximate.", "A shell's centre is the mean energy of the middle 80% of its filled states, over all its element's atoms, and its marks are the means around their 10% and 90% points. Its count includes its share of the bonds, so a formally empty shell has one too.", "In our tests against measurement (in arXiv:1505.05245 and arXiv:2007.11150), r²SCAN put the d states of Zn and Cd 1.6 to 3.2 eV too high.", "Energies are from the valence-band top, and states are counted down to −12 eV, or −17 for Cs 5p, Zn 3d and Cl 3p. A shell may have gaps between its marks, so its centre is a mean and needn't be a level. Weight in a distant band can pull a mark far out, and the centre too.", "The shares of the highest filled and the lowest empty state are means over any states that are degenerate with them. Those within 0.3 eV can differ, since a flatter band nearby can outweigh that state.", "The rest of the states lies in shells that aren't named, such as most elements' outer s, or in no orbital, as between the atoms. Most metals' empty p shells aren't projected on, so their neighbours' counts and shares take in part of that weight.", "The empty d shell of Cs isn't projected on, so the other atoms' shares take in part of that weight.", "These states are calculated without spin–orbit coupling, which would split Cs 5p.", "The remaining notes are on the crystal's structure and ground state.", "r²SCAN+rVV10 can choose the wrong magnetic order, or give one to a crystal that really has none."], "caution": "The crystal's structure or ground state is in some doubt; see the notes after the results.", "structure": {"cell": {"a": 9.203, "b": 11.835, "c": 8.988, "beta": 109.88}, "sites": [["Cs", "4e", 0, 0.3596, 0.25], ["Ag", "4a", 0, 0, 0], ["Zn", "4e", 0, 0.7031, 0.25], ["Cl", "4e", 0, 0.0685, 0.25], ["Cl", "8f", 0.1128, 0.1857, 0.6076], ["Cl", "8f", 0.1786, 0.3985, 0.9332]], "relaxed_in": "r²SCAN+rVV10", "starting_structure": "a calculated one from the Alexandria database"}, "values": {"filled_shells": {"Cs 5p": {"electrons_per_atom": 6.0, "centre_eV": -6.29, "lower_mark_eV": -6.4, "upper_mark_eV": -5.7}, "Ag 4d": {"electrons_per_atom": 9.5, "centre_eV": -3.27, "lower_mark_eV": -4.8, "upper_mark_eV": -1.2}, "Zn 3d": {"electrons_per_atom": 10.0, "centre_eV": -5.39, "lower_mark_eV": -5.6, "upper_mark_eV": -4.0}, "Cl 3p": {"electrons_per_atom": 5.6, "centre_eV": -1.96, "lower_mark_eV": -4.6, "upper_mark_eV": -0.7}}, "shares_within_0.3_eV_of_the_valence_band_top_percent": {"Cl 3p": 68, "Ag 4d": 28, "Zn 3d": 1, "the rest": 3}, "shares_within_0.3_eV_of_the_conduction_band_bottom_percent": {"Cl 3p": 61, "Ag 4d": 35, "the rest": 4}, "shares_of_the_highest_filled_state_percent": {"Cl 3p": 68, "Ag 4d": 28, "Zn 3d": 1, "the rest": 3}, "shares_of_the_lowest_empty_state_percent": {"Cl 3p": 60, "Ag 4d": 36, "Zn 3d": 1, "the rest": 4}}, "ground_state": {"method": "r²SCAN+rVV10", "program": "our DFT code", "energy_above_hull_meV_per_atom": 59, "magnetic_order": "antiferromagnetic"}, "notes_on_the_results": {"notes": ["The highest energy at which Cs 5p holds most of the states is −6.19 eV, and the next band begins 0.25 eV above that.", "The remaining notes are on the crystal's structure and ground state.", "In r²SCAN+rVV10, a gap as narrow as this crystal's is often half the real one, or less."]}, "run_times": {"this_property": ["Our DFT code, r²SCAN+rVV10 single point with density of states (16 atoms, 100 k-points, 448-point k-mesh for the density of states, spin-polarised): 3.3 min on 16 vCPUs (Intel Xeon)."]}}